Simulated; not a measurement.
{"formula": "Cs2HgCl4", "space_group": "Pnma", "property": "the elastic constants, and the bulk, shear and Young's moduli, in a hybrid", "method": {"name": "small strains in a hybrid, starting from the crystal as relaxed in PBE0", "program": "dft", "run_in": "PBE0", "in_general": "The crystal is strained slightly along each independent direction, in the hybrid that relaxed it and its own magnetic order. Each cell's atoms are relaxed on a coarse k-mesh, and r²SCAN's change of stress on a fine one corrects for that, except in a magnetic or correlated insulator, or where a strain nearly closes r²SCAN's gap. The moduli are Hill's means at 0 K. The DFT code relaxes the crystal and each strained cell's atoms, and gives the stresses. Our own scripts combine them and fit the constants."}, "structure": {"cell": {"a": 9.947, "b": 7.738, "c": 14.039}, "sites": [["Cs", "4c", 0.0161, 0.25, 0.1829], ["Cs", "4c", 0.3834, 0.25, 0.9335], ["Hg", "4c", 0.2878, 0.25, 0.5746], ["Cl", "4c", 0.0338, 0.25, 0.9233], ["Cl", "4c", 0.1831, 0.25, 0.4089], ["Cl", "8d", 0.1761, 0.5082, 0.6482]], "relaxed_in": "PBE0", "starting_structure": "a calculated one from the Materials Project"}, "values": {"bulk_modulus_in_GPa": null, "shear_modulus_in_GPa": null, "Young's_modulus_in_GPa": null}, "notes_on_the_results": {"notes": ["There are no elastic constants in PBE0. The strained cells are first relaxed in r²SCAN, from the hybrid's structure. There a strain of about 1% moves atoms by up to 0.22 Å, too far for the stresses to be taken as linear in it. So in that functional, and at that lattice, the crystal is very soft along that motion, or unstable."]}, "run_times": {"this_calculation": ["r²SCAN relaxation in a fixed cell for the elastic constants, 7 runs (28 atoms, 16 k-points): from 20 s (4 steps) to 88 s (7 steps) on 16 vCPUs, summing to 4.3 min."]}}